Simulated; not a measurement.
{"formula": "SrAl12O19", "space_group": "P6_3/mmc", "property": "Bader charges", "method": {"name": "r²SCAN, with Bader's analysis of the density", "program": "our DFT code", "known_error": "In our tests on over 100 crystals, our DFT code's and VASP's mean charges of an element differed by 0.01 e in the median, and by about 0.3 e at most, in perchlorates, where our DFT code's match a calculation with all the electrons."}, "notes": ["A Bader charge is not an oxidation state: in a salt it's usually smaller, and in an alloy it also counts how the atoms share the space.", "Our own script averages the atoms' charges, and gives any maximum of the density on a bond between two like atoms of a non-metal or metalloid to those atoms.", "The remaining notes are on the crystal's structure and ground state.", "The gap in r²SCAN is typically 20 to 30% too narrow, by our tests."], "structure": {"cell": {"a": 5.572, "c": 21.921}, "sites": [["Sr", "2c", "1/3", "2/3", 0.25], ["Al", "2a", 0, 0, 0], ["Al", "2b", 0, 0, 0.25], ["Al", "4f", "1/3", "2/3", 0.5284], ["Al", "4f", "1/3", "2/3", 0.6906], ["Al", "12k", 0.1682, 0.3364, 0.1088], ["O", "4e", 0, 0, 0.1496], ["O", "4f", "1/3", "2/3", 0.0543], ["O", "6h", 0.8184, 0.6368, 0.25], ["O", "12k", 0.1548, 0.3096, 0.552], ["O", "12k", 0.4976, 0.9952, 0.1482]], "relaxed_in": "r²SCAN", "starting_structure": "a calculated one from the Materials Project"}, "values": {"mean_charges_e": {"Sr": 1.63, "Al": 2.58, "O": -1.72}, "mean_basin_volumes_Å3": {"Sr": 15.4, "Al": 3.3, "O": 12.6}}, "ground_state": {"method": "r²SCAN", "program": "our DFT code", "energy_above_hull_meV_per_atom": 0, "magnetic_order": "none"}, "run_times": {"this_property": ["Our DFT code, r²SCAN single point with Bader charges (64 atoms, 98 k-points): 17 s on 16 vCPUs (AMD EPYC)."]}}